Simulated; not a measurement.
{"material": "amorphous Zr₆₀Sr₄₀ oxide", "family": "amorphous high-κ oxides", "design": {"base": "Zr", "second": "Sr", "second_percent": 40, "third": null, "third_percent": 0, "fourth": null, "fourth_percent": 0, "nitrogen": 0}, "nominal_atomic_percent": {"O": 61.54, "Sr": 15.38, "Zr": 23.08}, "method": "One cell of this glass, which learned potentials quenched from the melt and DFT then relaxed. One cell's values scatter about the glass's. Springs kept the hot anions from pairing. So fast a quench leaves more disorder than a real glass has, and the composition may really crystallise or unmix. VASP then calculated the cells in r²SCAN+rVV10 at one k-point, without spin. A cell counts as relaxed if no force is over 0.15 eV/Å. A learned potential proposes how the ions follow a strain or a field, and directions in which it slides are pinned. That can leave one cell's modulus a fifth too high. The moduli are Voigt's averages, an upper bound. Neighbours are counted within 1.32 times the cation's usual distance to its three nearest anions, and their means are over the cations. The mean bond length averages each kind of bond's median. The formation energy is from the elements' crystals and molecules, whose runs had their own cutoff and k-meshes, with no correction. The electrons' responses are plain r²SCAN's. The spectrum is of independent electrons on a finer mesh, with the empty bands raised by HSE06's shift. Tauc's line is fitted where α is 30,000 to 200,000 per cm, and no gap is given where it ends well below the cells' lowest transitions. The index is at 633 nm, from ε∞ in a finite field, with that spectrum's dispersion.", "check_against_measurements": {"summary": "Against measurements on dense films and bulk glasses of oxides and oxynitrides, this method's mean error, and its root-mean-square error in a change, were: density 1% low and 5% (45 cases); Young's modulus 18% low and 21% (29 cases); index 1% high and 3% (34 cases); dielectric constant κ 3% low and 37% (76 cases); Tauc gap 13% low and 23% (31 cases, and 1 with no value). Over amorphous materials of all sorts, they were 1% high and 2% for 50 bond lengths, and 1% high and 13% for 53 coordination numbers. No formation energy or thermal conductivity was compared.", "properties": {"density": {"bar": "met", "least_change_taken_as_resolved": "12%"}, "Young's modulus": {"bar": "missed, with an error in a change of 21% (23% among films), against a bar of 11% and 64% for predicting no change", "least_change_taken_as_resolved": "26%"}, "refractive index": {"bar": "missed, with an error in a change of 4.1% among films, against a bar of 3.5% and 19% for predicting no change", "least_change_taken_as_resolved": "7%"}, "dielectric constant κ": {"bar": "missed, with an error in a change of 37% (45% among films), against a bar of 15% and 90% for predicting no change", "least_change_taken_as_resolved": "57%"}, "Tauc gap": {"bar": "missed, with an error in a change of 23%, against a bar of 9% and 39% for predicting no change", "least_change_taken_as_resolved": "26%"}, "mean bond length": {"bar": "missed, with an error in a change of 2.7% among films, against a bar of 2% and 22% for predicting no change", "least_change_taken_as_resolved": "4%"}, "mean coordination number": {"bar": "missed, with an error in a change of 13% (15% among films), against a bar of 10% and 69% for predicting no change", "least_change_taken_as_resolved": "17%"}}}, "known_limit": "In the comparison with measurements, five of nine films with much La or Zr had a calculated κ of 1.6 to 1.8 times the measured one, though two of LaLuO₃ had a third too little. So a rise in κ that comes from adding either may not be real.", "atoms_in_the_cell": {"O": 61, "Sr": 15, "Zr": 23}, "density_g_per_cm3": 4.844, "youngs_modulus_gpa": 78.763, "mean_coordination": 6.316, "mean_bond_length_angstrom": 2.303, "formation_energy_ev_per_atom": -3.52, "bulk_modulus_gpa": 65.826, "shear_modulus_gpa": 30.28, "failures": [], "structure_from_the_learned_potential": {"cubic_cell_side_angstrom": 11.518, "positions_angstrom": {"O": [[3.892, 6.748, 11.257], [0.074, 1.069, 2.964], [2.416, 7.258, 2.499], [0.007, 5.387, 8.368], [3.997, 4.974, 8.935], [8.74, 10.426, 6.831], [5.589, 0.277, 9.178], [2.672, 9.455, 7.105], [11.05, 8.924, 7.668], [2.118, 2.337, 4.761], [11.128, 2.682, 9.979], [7.579, 1.42, 11.177], [7.346, 10.104, 1.986], [6.868, 1.321, 6.491], [0.514, 0.19, 5.77], [2.211, 2.761, 8.897], [9.981, 2.342, 0.763], [2.555, 11.328, 9.428], [5.573, 6.639, 7.37], [9.554, 1.714, 5.452], [7.343, 3.453, 4.592], [0.246, 2.725, 6.821], [6.436, 7.737, 0.853], [3.785, 9.398, 1.523], [10.315, 5.114, 0.533], [6.42, 6.37, 9.697], [5.351, 3.363, 11.254], [8.079, 8.903, 4.393], [1.441, 3.953, 1.962], [11.098, 4.013, 4.475], [9.222, 4.68, 6.845], [4.878, 2.722, 2.613], [7.235, 6.045, 3.047], [2.174, 4.609, 6.766], [0.596, 9.541, 1.684], [5.19, 0.32, 1.176], [5.761, 10.244, 7.091], [5.88, 11.298, 4.243], [4.699, 4.505, 4.83], [9.644, 7.351, 2.695], [6.619, 4.211, 7.36], [8.088, 10.052, 9.34], [4.512, 9.037, 9.463], [3.438, 6.762, 5.692], [11.337, 11.364, 9.996], [1.431, 1.696, 0.341], [11.324, 7.47, 10.636], [2.405, 7.003, 8.462], [0.353, 6.487, 5.696], [9.02, 6.947, 9.277], [3.05, 10.91, 3.726], [1.405, 8.95, 4.795], [3.308, 0.515, 6.727], [4.235, 3.014, 6.972], [8.579, 4.375, 9.868], [4.594, 5.52, 2.198], [7.309, 3.602, 1.802], [5.499, 8.389, 3.28], [8.565, 1.65, 8.459], [8.17, 7.52, 6.932], [1.187, 4.826, 10.761]], "Sr": [[10.528, 0.418, 7.613], [6.058, 8.349, 5.689], [4.999, 1.8, 5.02], [5.487, 2.728, 8.995], [0.132, 7.059, 1.398], [10.287, 8.25, 5.025], [6.406, 10.187, 11.071], [2.381, 5.111, 3.941], [3.383, 4.456, 0.439], [2.605, 1.528, 2.429], [9.262, 4.64, 2.923], [8.179, 11.311, 4.556], [10.724, 11.483, 1.024], [1.153, 9.18, 9.577], [7.204, 5.466, 0.173]], "Zr": [[10.497, 5.819, 10.082], [11.468, 1.975, 4.66], [7.721, 8.049, 2.66], [4.447, 5.055, 6.709], [7.551, 5.905, 8.073], [7.224, 11.382, 7.913], [9.08, 2.484, 10.294], [6.17, 2.118, 0.974], [11.19, 4.682, 6.439], [2.34, 2.425, 6.811], [4.557, 7.018, 9.389], [5.412, 10.414, 2.629], [1.242, 1.236, 9.984], [0.13, 3.438, 0.538], [1.952, 4.898, 8.901], [1.916, 7.567, 6.508], [4.558, 7.446, 1.59], [8.08, 2.939, 6.333], [5.992, 4.426, 3.259], [4.136, 10.648, 8.295], [9.158, 8.755, 8.197], [2.145, 9.213, 2.761], [2.181, 10.756, 5.562]]}}, "structure_relaxed_by_dft": {"cubic_cell_side_angstrom": 11.458, "positions_angstrom": {"O": [[3.763, 6.725, 11.169], [0.112, 0.88, 3.011], [2.421, 7.237, 2.508], [11.418, 5.427, 8.287], [3.923, 4.949, 8.855], [8.888, 10.362, 6.843], [5.643, 0.259, 9.141], [2.78, 9.405, 6.994], [11.221, 8.676, 7.596], [2.102, 2.431, 4.676], [11.059, 2.566, 9.935], [7.601, 1.295, 11.22], [7.303, 10.082, 1.96], [6.877, 1.269, 6.482], [0.776, 0.429, 5.97], [2.172, 2.719, 8.817], [9.987, 2.274, 0.829], [2.597, 11.301, 9.337], [5.55, 6.607, 7.301], [9.529, 1.647, 5.449], [7.278, 3.386, 4.567], [0.18, 2.76, 6.791], [6.381, 7.72, 0.803], [3.72, 9.363, 1.44], [10.179, 5.06, 0.527], [6.337, 6.293, 9.637], [5.345, 3.326, 11.151], [7.985, 8.868, 4.356], [1.296, 4.157, 1.978], [11.0, 3.96, 4.417], [9.135, 4.695, 6.773], [4.842, 2.706, 2.584], [7.204, 6.027, 3.035], [2.061, 4.56, 6.722], [0.63, 9.448, 1.47], [5.096, 0.318, 1.158], [5.862, 10.123, 7.089], [5.823, 11.245, 4.226], [4.66, 4.583, 4.765], [9.587, 7.383, 2.622], [6.59, 4.142, 7.328], [8.163, 9.945, 9.329], [4.458, 9.002, 9.436], [3.265, 6.748, 5.779], [11.382, 11.256, 10.138], [1.718, 1.991, 0.311], [11.18, 7.451, 10.608], [2.336, 6.992, 8.486], [0.332, 6.459, 5.562], [8.915, 6.904, 9.243], [3.114, 10.819, 3.658], [1.286, 9.019, 4.733], [3.455, 0.51, 6.628], [4.133, 3.039, 6.869], [8.532, 4.32, 9.822], [4.627, 5.466, 2.055], [7.283, 3.558, 1.778], [5.428, 8.348, 3.219], [8.545, 1.61, 8.471], [8.206, 7.515, 6.883], [1.082, 4.833, 10.673]], "Sr": [[10.563, 0.515, 7.682], [5.98, 8.282, 5.618], [5.028, 1.837, 5.009], [5.365, 2.699, 8.881], [0.153, 6.916, 1.404], [10.161, 8.199, 4.987], [6.391, 10.097, 11.015], [2.259, 5.153, 3.993], [3.325, 4.373, 0.407], [2.635, 1.496, 2.442], [9.206, 4.602, 2.886], [8.109, 11.251, 4.582], [10.457, 11.284, 1.046], [1.313, 9.101, 9.882], [7.147, 5.429, 0.157]], "Zr": [[10.399, 5.781, 10.03], [11.396, 1.953, 4.636], [7.657, 8.034, 2.599], [4.318, 5.091, 6.641], [7.491, 5.882, 7.998], [7.294, 11.282, 7.923], [9.019, 2.44, 10.3], [6.128, 2.084, 0.958], [11.108, 4.691, 6.368], [2.265, 2.334, 6.728], [4.496, 6.983, 9.322], [5.327, 10.372, 2.612], [1.318, 1.234, 10.015], [0.123, 3.449, 0.55], [1.878, 4.857, 8.817], [1.709, 7.627, 6.607], [4.488, 7.408, 1.536], [8.036, 2.926, 6.317], [5.948, 4.414, 3.219], [4.187, 10.598, 8.212], [9.261, 8.67, 8.168], [2.09, 9.186, 2.694], [2.259, 10.697, 5.51]]}}, "run_times": ["melt and quench on the learned potential PET-MAD-S 1.6 (with VASP's single points, to correct its pressure), 6 runs (99 to 101 atoms): 3,322 to 7,660 s each on 4 vCPUs (AMD EPYC, Intel Xeon).", "r²SCAN+rVV10 relaxation in VASP, 6 runs (99 to 101 atoms): 293 to 889 s each on 16 vCPUs (AMD EPYC, Intel Xeon).", "r²SCAN response to a field in VASP, 4 runs (99 to 101 atoms): 1,334 to 3,180 s each on 16 vCPUs (AMD EPYC, Intel Xeon).", "r²SCAN+rVV10 force constants in VASP, 4 runs (99 to 101 atoms): 564 to 1,047 s each on 16 vCPUs (AMD EPYC, Intel Xeon).", "r²SCAN+rVV10 elastic constants in VASP, 6 runs (99 to 101 atoms): 762 to 1,721 s each on 16 vCPUs (AMD EPYC, Intel Xeon).", "HSE06 levels in VASP, 4 runs (99 to 101 atoms): 311 to 432 s each on 16 vCPUs (AMD EPYC, Intel Xeon).", "r²SCAN optical spectrum in VASP, 4 runs (99 to 101 atoms): 752 to 1,433 s each on 16 vCPUs (AMD EPYC)."]}